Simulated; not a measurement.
{"formula": "ScAuAl2", "space_group": "Cmcm", "property": "orbital make-up of the electronic states", "method": {"name": "r²SCAN, with Löwdin's projections of the states", "program": "our DFT code", "known_error": "In our tests on 61 crystals, our DFT code and VASP agreed within 0.05 eV on a centre and 1 point on a share nine times in ten, but another choice of orbitals often changes a share by 10 to 60% of itself, and typically moves a centre by 0.1 eV, or by 0.3 for an early metal's d and 0.7 for a metal's p."}, "notes": ["Our DFT code projects the states on free atoms' orbitals, made orthogonal by Löwdin's method, and our own script averages over energy, so counts and shares are approximate.", "A shell's centre is the mean energy of the middle 80% of its filled states, over all its element's atoms, and its marks are the means around their 10% and 90% points. Its count includes its share of the bonds, so a formally empty shell has one too.", "Energies are from the Fermi level, and states are counted down to −12 eV, or −17 for Sc 3d and Al 3p. A shell may have gaps between its marks, so its centre is a mean and needn't be a level. Weight in a distant band can pull a mark far out, and the centre too.", "Densities of states are of both spins, and are converged to about 5%, except beside narrow peaks and in dips. Those at the Fermi level are averaged over about 0.1 eV, so beside a steep edge they take in its tail.", "The rest of the states lies in shells that aren't named, such as most elements' outer s, or in no orbital, as between the atoms. Most metals' empty p shells aren't projected on, so their neighbours' counts and shares take in part of that weight.", "The d shell of Sc is wide enough to take in part of the neighbours' states, so its weight in the filled states and at the Fermi level can be too high.", "These states are calculated without spin–orbit coupling, which would split Au 5d."], "caution": "The crystal's structure or ground state is in some doubt; see the notes after the results.", "structure": {"cell": {"a": 3.367, "b": 19.584, "c": 4.375}, "sites": [["Sc", "4c", 0, 0.095, 0.25], ["Au", "4c", 0, 0.3372, 0.25], ["Al", "4c", 0, 0.4666, 0.25], ["Al", "4c", 0, 0.7347, 0.25]], "relaxed_in": "r²SCAN", "starting_structure": "a calculated one from the Alexandria database"}, "values": {"filled_shells": {"Sc 3d": {"electrons_per_atom": 1.9, "centre_eV": -1.79, "lower_mark_eV": -5.7, "upper_mark_eV": -0.2}, "Au 5d": {"electrons_per_atom": 9.5, "centre_eV": -5.87, "lower_mark_eV": -6.9, "upper_mark_eV": -4.4}, "Al 3p": {"electrons_per_atom": 2.4, "centre_eV": -3.55, "lower_mark_eV": -7.7, "upper_mark_eV": -0.8}}, "states_at_the_fermi_level_per_eV_per_atom": 0.46, "mean_states_per_eV_per_atom_in_ranges_from_the_fermi_level": {"−1.5 to 0 eV": 0.43, "−0.3 to 0 eV": 0.48, "0 to 0.3 eV": 0.38, "0 to 1.5 eV": 0.42}, "shares_at_the_fermi_level_percent": {"Sc 3d": 57, "Al 3p": 26, "Au 5d": 5, "the rest": 13}, "states_at_the_fermi_level_per_eV_per_atom_of_its_element": {"Sc 3d": 1.04, "Au 5d": 0.084, "Al 3p": 0.24}}, "ground_state": {"method": "r²SCAN", "program": "our DFT code", "energy_above_hull_meV_per_atom": 55, "magnetic_order": "none"}, "notes_on_the_results": {"notes": ["Within 1.5 eV of the Fermi level the density of states, per eV and atom and averaged over about 0.1 eV, is highest (0.74) at the upper end of that range. Within 1.5 eV of the Fermi level it is lowest (0.30) at +0.80 eV.", "The remaining notes are on the crystal's structure and ground state.", "Another structure of this formula, one from Alexandria in space group Cmcm too but with its atoms arranged differently, lies 50 meV per atom below the crystal."]}, "run_times": {"this_property": ["Our DFT code, r²SCAN single point with density of states (8 atoms, 968 k-points, 6,000-point k-mesh for the density of states): 45 s on 16 vCPUs (Intel Xeon)."]}}